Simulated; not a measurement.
{"formula": "Ca2As", "space_group": "I4/mmm", "property": "Seebeck coefficient against doping and temperature", "of": {"carriers": "electrons"}, "method": {"name": "Boltzmann equation at a constant relaxation time, on r²SCAN's bands with spin–orbit coupling and without rVV10", "program": "The DFT code and BoltzTraP2 26.3.1", "known_error": "In our tests on six undoped semimetals at 300 K, it had the wrong sign in four, and missed the measured coefficients by 9 to 177 μV/K. In later tests with the DFT code on ScAs and WSi₂, whose bands overlap by over 1 eV, it had the right signs, and missed their small coefficients by up to 7 μV/K. In our tests on 18 doped crystals with gaps under 1 eV in r²SCAN, it missed 76 measured coefficients by 24 μV/K in the median, and nine in ten by under 100."}, "notes": ["BoltzTraP2 interpolated the bands from 112 k-points that symmetry leaves distinct, and misses further points near the edges by about 1 meV.", "Each mass is that of one parabolic band with as many electrons and the same conductivity or Seebeck coefficient. Those are of the electrons alone, and count the undoped crystal's own among them.", "While one sign of carrier conducts, the coefficient depends on how the relaxation time changes with energy, and not on its length. The second set of values has scattering in proportion to the density of states, which in doped crystals missed measurements by more, nearly always falling short, and sometimes had the wrong sign. Among undoped semimetals it had the measured sign in CoSi, NbP, NbAs, TaAs and ScAs, but on r²SCAN's bands not in Fe₂VAl.", "Doping only moves the Fermi level in the static crystal's bands, which is crude at 10²¹ per cm³. Phonon drag and polarons are left out, and whether the crystal can be so doped or so heated isn't calculated."], "caution": "Some of these results are doubtful; see the notes after them.", "values": {"net_doping_per_cm3": [1e+18, 1e+19, 1e+20, 1e+21], "seebeck_coefficient_microvolt_per_K": {"300 K": [-16, -18, -37, -23], "600 K": [-25, -26, -38, -49], "900 K": [-34, -35, -43, -72]}, "seebeck_coefficient_with_scattering_by_density_of_states_microvolt_per_K": {"300 K": [-99, -99, -97, -17], "600 K": [-90, -90, -89, -31], "900 K": [-85, -85, -84, -42]}, "seebeck_coefficient_by_axis_microvolt_per_K": {"a": {"300 K": [-27, -28, -45, -23], "600 K": [-33, -34, -45, -48], "900 K": [-39, -40, -48, -69]}, "c": {"300 K": [156, 156, 162, -18], "600 K": [150, 150, 154, -154], "900 K": [104, 104, 97, -211]}}, "conductivity_over_relaxation_time_1e18_per_ohm_m_s": {"300 K": [7.2, 7.2, 7.6, 26], "600 K": [11, 11, 12, 26], "900 K": [15, 15, 16, 27]}, "conductivity_over_relaxation_time_by_axis_1e18_per_ohm_m_s": {"a": {"300 K": [10, 10, 11, 39], "600 K": [16, 16, 17, 39], "900 K": [22, 22, 23, 40]}, "c": {"300 K": [1.2, 1.2, 0.93, 0.46], "600 K": [1.5, 1.5, 1.3, 0.74], "900 K": [1.8, 1.8, 1.6, 1.7]}}, "undoped_seebeck_coefficient_microvolt_per_K": {"300 K": -16, "600 K": -25, "900 K": -34}, "undoped_seebeck_coefficient_with_scattering_by_density_of_states_microvolt_per_K": {"300 K": -99, "600 K": -90, "900 K": -85}, "undoped_seebeck_coefficient_by_axis_microvolt_per_K": {"a": {"300 K": -26, "600 K": -33, "900 K": -39}, "c": {"300 K": 156, "600 K": 150, "900 K": 104}}, "undoped_conductivity_over_relaxation_time_1e18_per_ohm_m_s": {"300 K": 7.2, "600 K": 11, "900 K": 15}, "undoped_conductivity_over_relaxation_time_by_axis_1e18_per_ohm_m_s": {"a": {"300 K": 10, "600 K": 16, "900 K": 22}, "c": {"300 K": 1.2, "600 K": 1.5, "900 K": 1.8}}, "undoped_carriers_of_each_sign_per_cm3": {"300 K": 1.6e+20, "600 K": 2.7e+20, "900 K": 3.8e+20}, "fermi_level_above_the_conduction_band_bottom_eV": {"300 K": [0.03, 0.03, 0.05, 0.27], "600 K": [0.05, 0.06, 0.07, 0.27], "900 K": [0.07, 0.08, 0.09, 0.26]}, "conductivity_mass_in_electron_masses": {"300 K": [0.99, 0.99, 0.98, 1.1], "600 K": [0.99, 0.99, 0.99, 1.1], "900 K": [1.0, 1.0, 1.0, 1.1]}, "seebeck_mass_in_electron_masses": {"300 K": [1.6, 1.6, 1.5, 0.76], "600 K": [1.2, 1.2, 1.1, 0.86], "900 K": [1.0, 1.0, 1.0, 0.97]}, "highest_power_factor_over_relaxation_time_1e10_W_per_m_K2_s": {"300 K": 3.2, "600 K": 6.6, "900 K": 14}, "doping_at_that_power_factor_per_cm3": {"300 K": 4e+20, "600 K": 7e+20, "900 K": 1e+21}, "seebeck_coefficient_at_that_power_factor_microvolt_per_K": {"300 K": -53, "600 K": -57, "900 K": -72}, "overlap_of_these_bands_eV": 0.02}, "structure": {"cell": {"a": 4.529, "c": 15.754}, "sites": [["Ca", "4c", 0, 0.5, 0], ["Ca", "4e", 0, 0, 0.179], ["As", "4e", 0, 0, 0.3656]], "relaxed_in": "r²SCAN+rVV10", "starting_structure": "a calculated one from the Materials Project"}, "ground_state": {"method": "r²SCAN+rVV10", "program": "dft", "energy_above_hull_meV_per_atom": 47, "magnetic_order": "none"}, "notes_on_the_results": {"notes": ["The undoped crystal's own electrons and holes change the coefficient by 10 μV/K or more up to 10²⁰ per cm³ at 300 K, up to 10²⁰ at 600 K and up to 10²¹ at 900 K, and the second set's often at heavier doping and lower temperature too. Those values hang on the overlap, and on giving electrons and holes the same relaxation time. r²SCAN can close a real gap. HSE06 gives these bands a gap of 0.39 eV.", "The bands have an overlap of 0.02 eV, against a gap or overlap of under 0.05 eV without spin–orbit coupling. A narrow gap or an overlap can change much with the method, and these results with it.", "Within 0.3 eV of their bottom, the conduction bands have minima at the zone-boundary point k = (0.5, 0.5, 0) (2 valleys). Here k is in the reciprocal axes of the conventional cell. Valleys with a barrier of under 15 meV between them count as one.", "If the real crystal has a gap, even HSE06 may leave it too narrow or closed, since the structure was relaxed without one, which can move the bonds that set it.", "The undoped values hang on the overlap, and the coefficient above all on the assumption that electrons and holes have the same relaxation time.", "The values without an axis are for grains of all orientations side by side. It can conduct under 5% as well along c as it does at best, so the coefficient there is of little use, and a few carriers of the other sign can set it.", "The highest power factor is sought among the dopings of 10¹⁷ to 10²¹ per cm³ that give the coefficient the carriers' own sign, and leave the Fermi level within 0.5 eV of the overlap. At 900 K it is still rising at one of those limits. At 300, 600 and 900 K its coefficient is under 100 μV/K in size, so the carriers' own conduction of heat would leave a poor thermoelectric."]}, "run_times": {"this_property": ["r²SCAN single point, 3 runs (6 atoms): from 7 s (75 k-points) to 12 s (512 k-points) on 4 vCPUs (AMD EPYC), summing to 28 s.", "r²SCAN single point with band energies, 2 runs (6 atoms, 288 k-points): 13 s (bands at 31 k-points) and 17 s (bands at 128 k-points) on 4 vCPUs (AMD EPYC).", "r²SCAN single point with band energies (6 atoms, 288 k-points, bands at 545 k-points): 11 s on 16 vCPUs (AMD EPYC).", "r²SCAN+SOC single point with band energies, 3 runs (6 atoms, 400 k-points): from 12 s (bands at 30 k-points) to 16 s (bands at 64 k-points) on 16 vCPUs (AMD EPYC), summing to 40 s.", "BoltzTraP2, band interpolation and Boltzmann transport (6 atoms, 4 bands, 112 irreducible k-points): 4 s on 4 vCPUs (Intel Xeon).", "BoltzTraP2, band interpolation and search for valleys (6 atoms, 4 bands, 112 irreducible k-points): 2 s on 4 vCPUs (Intel Xeon).", "Together these used 18 vCPU-minutes."]}}